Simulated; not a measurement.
{"material": "Ti(0001) on YOF(0001) (rhombohedral oxyfluoride structure)", "family": "metal films on oxides and halides", "design": {"metal": "Ti(0001)", "substrate": "YOF(0001)"}, "interface": "Ti(0001) on YOF(0001) (rhombohedral oxyfluoride structure)", "metal_structure": "hcp", "model": "A clean film on a clean face, at 0 K. It is strained to a common cell with at least six of its atoms to a layer, and never to a smaller one or a multiple of that, even where the two lattices match, so it usually meets the face at many different sites. The work of adhesion is the work to part them, or twice the metal's surface energy if that is less. The contact angle follows from it by the Young–Dupré equation.", "method": "r²SCAN+rVV10 with PAW at 450 eV, in the DFT code. The learned potential PET-MAD searched for the face's reconstruction and the film's placing, and DFT relaxed the lowest that it found, with the ceramic's lower half held and the film's outer layers rigid. There is no dipole correction. Each material's crystal and surface energy, and an insulator's band edges, were calculated once beforehand, and aren't among this design's timed runs.", "check_against_measurements": {"summary": "The work of adhesion was compared with published wetting, mostly read at second hand (Harding 1970, Ogino 1973, Li 1992, Gladkikh 2015, and others). Nearly all is of liquid drops, whose works were divided by 0.78, the median ratio of the liquids' measured tensions to the calculated surface energies. On 46 pairs, changes were 0.73 J/m² off, against 0.84 for predicting none, but changes of substrate alone were no better than predicting none, and Fe, Co and Ni on silica came out about 1 J/m² too low. So the least change is supported only for a change of metal. A single contact angle, fitted to all pairs, does better, at 0.60. Pairs that reacted in the laboratory were left out, though some are allowed here, such as Ti on MgO. The angle was not scored, and the height and the barrier are unchecked. Three pairs that were found later, on Y₂O₃ and BaTiO₃, were missed by 0.4 to 0.6 J/m², and leave those figures nearly as they are. Only 16 of the listed crystals were compared, so the rest are unchecked, as are films of Sb, Bi and compounds.", "properties": {"work of adhesion": {"bar": "missed, with an error in a change of 0.73 J/m² where at most 0.45 was allowed, and 73% of signs right where 80% were needed", "least_change_taken_as_resolved": "0.8 J/m²"}}, "failed": {"a work of adhesion's change between two substrates": "an error in a change of 0.68 J/m², against a bar of 0.45 and 0.60 for predicting no change"}}, "caution": "Some of these results are doubtful; see the notes after them.", "work_of_adhesion_J_per_m2": 1.03, "work_to_part_J_per_m2": 1.03, "work_to_part_before_sides_relax_J_per_m2": 1.96, "work_to_part_by_PET_MAD_J_per_m2": 1.03, "given_back_as_sides_relax_J_per_m2": {"film": 0.13, "ceramic": 0.81}, "contact_angle_degrees": 125, "metal_surface_energy_J_per_m2": 2.4, "ceramic_surface_energy_mean_of_both_faces_J_per_m2": 0.68, "first_layer_above_highest_ceramic_atom_angstrom": 1.23, "first_layer_to_nearest_ceramic_atom": {"Ti–F": {"least_angstrom": 2.08, "mean_angstrom": 2.48, "film_atoms": 7, "film_atoms_near_the_least": 5, "near_means_within_angstrom": 0.35}, "Ti–Y": {"least_angstrom": 3.42, "mean_angstrom": 3.67, "film_atoms": 7, "film_atoms_near_the_least": 6, "near_means_within_angstrom": 0.35}, "Ti–O": {"least_angstrom": 4.01, "mean_angstrom": 4.17, "film_atoms": 7, "film_atoms_near_the_least": 6, "near_means_within_angstrom": 0.35}}, "in_the_top_angstrom_of_a_cell_of_the_bare_face": "1 F", "area_angstrom2": 49.7, "film_principal_strains": [-0.0226, -0.0226], "angle_as_laid_between_film_shortest_in_plane_bond_and_face_shortest_repeat_degrees": 19.1, "k_mesh": [4, 4, 1], "electron_barrier_with_HSE06_edges_eV": 1.89, "ceramic_HSE06_gap_on_its_mesh_eV": 6.66, "barrier_range_over_the_middle_atoms_eV": 0.29, "barrier_definition": "The bulk's HSE06 conduction edge, lined up on the electrostatic potential at the slab's middle atoms, less the slab's r²SCAN+rVV10 Fermi level. The range is the span of those atoms' line-ups. That span is between single sites of a thin, relaxed slab, and isn't the mean's error. In 173 test designs the innermost atoms alone moved the mean by at most about 0.25 eV.", "bulk_HSE06_and_r2SCAN_edges_seconds_on_16_CPUs": 13, "crystals": ["YOF is indexed in R-3m, with a = 3.786 Å, c = 18.834 Å, as DFT relaxed it. It started from the Crystallography Open Database's entry 2106385, which PET-MAD relaxed first."], "structure_relaxed_by_PET_MAD": {"cell_angstrom": [[3.786, 6.558, 0.0], [-7.572, 0.0, 0.0], [0.0, 0.0, 31.638]], "elements": ["F", "F", "F", "F", "Y", "Y", "Y", "Y", "O", "O", "O", "O", "O", "O", "O", "O", "Y", "Y", "Y", "Y", "F", "F", "F", "F", "F", "F", "F", "F", "Y", "Y", "Y", "Y", "O", "O", "O", "O", "O", "O", "O", "O", "Y", "Y", "Y", "Y", "F", "F", "F", "F", "Ti", "Ti", "Ti", "Ti", "Ti", "Ti", "Ti", "Ti", "Ti", "Ti", "Ti", "Ti", "Ti", "Ti", "Ti", "Ti", "Ti", "Ti", "Ti", "Ti", "Ti", "Ti", "Ti", "Ti", "Ti", "Ti", "Ti", "Ti"], "positions_angstrom": [[-0.001, 6.556, 5.5], [-1.894, 3.278, 5.5], [-3.787, 6.556, 5.5], [-5.68, 3.278, 5.5], [-1.894, 1.092, 6.562], [-0.0, 4.37, 6.562], [-5.68, 1.092, 6.562], [-3.786, 4.37, 6.562], [-0.001, 2.185, 7.126], [1.892, 5.464, 7.126], [-3.787, 2.185, 7.126], [-1.894, 5.464, 7.126], [-1.893, 1.092, 8.813], [-0.0, 4.371, 8.813], [-5.679, 1.092, 8.813], [-3.786, 4.371, 8.813], [-0.0, 2.185, 9.375], [1.893, 5.464, 9.375], [-3.786, 2.185, 9.375], [-1.893, 5.464, 9.375], [-3.786, 0.0, 10.426], [-1.893, 3.279, 10.426], [0.0, 0.0, 10.426], [1.893, 3.279, 10.426], [0.02, 2.181, 11.844], [1.89, 5.465, 11.842], [-3.801, 2.176, 11.85], [-1.885, 5.487, 11.853], [-0.002, 6.561, 12.838], [-1.879, 3.273, 12.789], [3.787, 6.568, 12.83], [1.89, 3.282, 12.835], [-1.89, 1.082, 13.404], [0.013, 4.375, 13.425], [-5.688, 1.106, 13.516], [-3.785, 4.378, 13.39], [0.012, 6.553, 15.217], [-1.885, 3.273, 15.081], [3.761, 6.538, 15.227], [1.914, 3.325, 15.257], [-1.897, 1.121, 15.657], [-0.046, 4.368, 15.676], [-5.683, 1.095, 15.775], [-3.719, 4.349, 15.586], [-0.088, 2.269, 16.724], [3.366, 4.772, 17.855], [-3.609, 2.219, 16.871], [-1.919, 5.352, 16.844], [-4.757, 6.394, 19.135], [0.242, 5.541, 19.214], [-1.961, 7.408, 19.426], [3.478, 9.055, 18.727], [0.705, 8.302, 18.832], [-1.609, 10.189, 19.183], [-2.412, 4.555, 18.951], [-3.066, 6.038, 21.376], [-5.741, 5.19, 21.471], [-0.276, 7.09, 21.439], [-2.585, 8.972, 21.46], [2.348, 8.022, 21.316], [0.159, 9.843, 21.258], [-0.878, 4.253, 21.314], [-4.678, 6.435, 23.825], [0.19, 5.498, 23.825], [-1.973, 7.371, 23.825], [3.435, 9.245, 23.825], [0.731, 8.308, 23.825], [-1.432, 10.182, 23.825], [-2.514, 4.561, 23.825], [-3.055, 6.122, 26.138], [-5.759, 5.186, 26.138], [-0.351, 7.059, 26.138], [-2.514, 8.933, 26.138], [2.354, 7.996, 26.138], [0.19, 9.87, 26.138], [-0.892, 4.249, 26.138]]}, "structure_relaxed_by_DFT": {"cell_angstrom": [[3.786, 6.558, 0.0], [-7.572, 0.0, 0.0], [0.0, 0.0, 31.638]], "elements": ["F", "F", "F", "F", "Y", "Y", "Y", "Y", "O", "O", "O", "O", "O", "O", "O", "O", "Y", "Y", "Y", "Y", "F", "F", "F", "F", "F", "F", "F", "F", "Y", "Y", "Y", "Y", "O", "O", "O", "O", "O", "O", "O", "O", "Y", "Y", "Y", "Y", "F", "F", "F", "F", "Ti", "Ti", "Ti", "Ti", "Ti", "Ti", "Ti", "Ti", "Ti", "Ti", "Ti", "Ti", "Ti", "Ti", "Ti", "Ti", "Ti", "Ti", "Ti", "Ti", "Ti", "Ti", "Ti", "Ti", "Ti", "Ti", "Ti", "Ti"], "positions_angstrom": [[-0.001, 6.556, 5.5], [-1.894, 3.278, 5.5], [-3.787, 6.556, 5.5], [-5.68, 3.278, 5.5], [-1.894, 1.092, 6.562], [-0.0, 4.37, 6.562], [-5.68, 1.092, 6.562], [-3.786, 4.37, 6.562], [-0.001, 2.185, 7.126], [1.892, 5.464, 7.126], [-3.787, 2.185, 7.126], [-1.894, 5.464, 7.126], [-1.893, 1.092, 8.813], [-0.0, 4.371, 8.813], [-5.679, 1.092, 8.813], [-3.786, 4.371, 8.813], [-0.0, 2.185, 9.375], [1.893, 5.464, 9.375], [-3.786, 2.185, 9.375], [-1.893, 5.464, 9.375], [-3.786, 0.0, 10.426], [-1.893, 3.279, 10.426], [0.0, 0.0, 10.426], [1.893, 3.279, 10.426], [0.021, 2.18, 11.795], [1.888, 5.462, 11.796], [-3.807, 2.17, 11.8], [-1.884, 5.489, 11.799], [-0.008, 6.563, 12.853], [-1.876, 3.272, 12.784], [3.79, 6.564, 12.844], [1.887, 3.274, 12.854], [-1.889, 1.085, 13.368], [0.009, 4.376, 13.394], [-5.692, 1.1, 13.484], [-3.78, 4.37, 13.348], [0.016, 6.555, 15.154], [-1.883, 3.271, 15.017], [3.748, 6.523, 15.165], [1.913, 3.325, 15.184], [-1.892, 1.127, 15.65], [-0.043, 4.379, 15.682], [-5.681, 1.087, 15.814], [-3.723, 4.332, 15.575], [-0.075, 2.26, 16.622], [3.394, 4.75, 17.804], [-3.622, 2.229, 16.779], [-1.933, 5.336, 16.721], [-4.785, 6.396, 19.064], [0.208, 5.518, 19.209], [-1.99, 7.424, 19.397], [3.468, 9.017, 18.679], [0.733, 8.286, 18.809], [-1.59, 10.169, 19.176], [-2.39, 4.497, 18.925], [-3.065, 6.015, 21.301], [-5.737, 5.199, 21.438], [-0.257, 7.11, 21.382], [-2.602, 9.026, 21.434], [2.38, 8.04, 21.242], [0.154, 9.833, 21.228], [-0.91, 4.23, 21.274], [-4.676, 6.442, 23.77], [0.192, 5.506, 23.77], [-1.972, 7.379, 23.77], [3.437, 9.253, 23.77], [0.733, 8.316, 23.77], [-1.431, 10.19, 23.77], [-2.512, 4.569, 23.77], [-3.053, 6.13, 26.083], [-5.758, 5.193, 26.083], [-0.349, 7.067, 26.083], [-2.512, 8.94, 26.083], [2.355, 8.004, 26.083], [0.192, 9.877, 26.083], [-0.89, 4.256, 26.083]]}, "notes_on_the_results": {"warnings": ["The ceramic's top, from which the height is taken, is at its highest F, and 1.10 Å above the bare face's. Of the atoms in its outer 1 Å, 1 of 4 F has risen by 1.10 Å and 1 of 1 Y has risen by 0.17 Å. The rest have kept their heights within 0.1 Å."]}, "run_times": ["search of a film's placings with PET-MAD (76 atoms): 59 s on 16 vCPUs (AMD EPYC).", "r²SCAN+rVV10 relaxation of a slab, 5 runs (28 to 76 atoms): 43 to 511 s each on 16 vCPUs (AMD EPYC, Intel Xeon).", "r²SCAN+rVV10 levels of a slab (76 atoms): 61 s on 16 vCPUs (AMD EPYC)."]}